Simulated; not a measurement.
{"formula": "Mg(BF4)F", "space_group": "C2/c", "property": "band gap under pressure", "method": {"name": "r²SCAN, from cells of slightly less and more volume with the shape and atoms relaxed, at 0 K", "program": "dft", "known_error": "In our tests of r²SCAN on nine mostly stiff crystals without moments, the gap's dE/d ln V was on average 1.0 eV from the measured one and its dE/dP 7 meV per GPa, though a soft crystal's error per GPa can be many times that."}, "notes": ["The remaining notes are on the crystal's structure and ground state.", "The gap of a halide in r²SCAN is typically 25 to 35% too narrow, by our tests."], "values": {"gap_slope_with_pressure_meV_per_GPa": 94.7, "gap_slope_with_log_volume_eV": -2.38, "least_direct_gap_slope_with_log_volume_eV": -2.26, "hydrostatic_bulk_modulus_GPa": 25.1}, "structure": {"cell": {"a": 7.327, "b": 7.101, "c": 7.19, "beta": 119.55}, "sites": [["Mg", "4a", 0, 0, 0], ["B", "4e", 0, 0.3886, 0.25], ["F", "4e", 0, 0.9233, 0.25], ["F", "8f", -0.0049, 0.2749, 0.0875], ["F", "8f", 0.1786, 0.5019, 0.3365]], "relaxed_in": "r²SCAN", "starting_structure": "a calculated one from the Alexandria database"}, "ground_state": {"method": "r²SCAN", "program": "dft", "energy_above_hull_meV_per_atom": 16, "band_gap_eV": 8.48, "magnetic_order": "none"}, "notes_on_the_results": {"notes": ["With 2% less and more volume (steps of 0.02 in ln V), and the shape and atoms relaxed, the pressure changes by +0.55 and −0.45 GPa, which is a bulk modulus of 25.1 GPa. Each 1% of volume changes a by 0.05%, b by 0.78% and c by 0.10%, and the angles too.", "The r²SCAN gap changes by +50 meV when squeezed and by −46 meV when stretched, so dE/d ln V is −2.38 eV and dE/dP is 94.7 meV per GPa.", "The least direct gap changes by +47 meV when squeezed and by −43 meV when stretched, so its dE/d ln V is −2.26 eV and its dE/dP is 89.9 meV per GPa."]}, "run_times": {"this_property": ["r²SCAN relaxation in a fixed cell, 9 runs (14 atoms, 243 k-points): from 9 s (2 steps) to 18 s (5 steps) on 16 vCPUs (AMD EPYC), summing to 1.9 min.", "r²SCAN single point with band energies, 3 runs (14 atoms, bands at 44 k-points): from 16 s (64 k-points) to 17 s (60 k-points) on 4 vCPUs (AMD EPYC), summing to 49 s.", "Together these used 34 vCPU-minutes."]}}